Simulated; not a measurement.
{"step": "SiH3N(CH3)2* → N(CH3)2* + SiH3*", "face": "Mo(110)", "about": "Part of a network of reactions for the thermal atomic layer deposition of Mo on itself. The slab was cut from the crystal at rev-vdW-DF2's lattice (a = 3.149 Å), and is 6.7 Å thick, with its lowest 50% of atoms held. In rev-vdW-DF2's tests of this slab with Cl, CO and an adatom, a finer k-mesh than the energies' moved an energy of adsorption by up to 0.03 eV (1.5%), a wider cell (where the site was the same) by 0.02 eV (0.8%), and more held layers by 0.02 eV (0.9%), where the percentages are of those energies' mean size. ", "method": "Plane-wave PAW DFT in our DFT code. rev-vdW-DF2 made the structures and vibrations, from starts that learned potentials proposed, and r²SCAN+rVV10, optB88-vdW and RPBE are single points on those structures. optB88-vdW is close kin to rev-vdW-DF2, so their agreement shows little, and RPBE has no dispersion, so it binds large fragments too weakly. A star marks what is adsorbed. Each fragment is alone in its cell on a clean face, where a film that grows is crowded and rough. Energies are electronic, with no zero-point energy unless they say so. The slab is Mo64, with its lowest 32 atoms held, in a cell of 1.12 nm² by 25 Å, with a dipole correction. Its k-mesh is 2×2 shifted for structures and 3×3 for energies, which are extrapolated from a Gaussian smearing of 0.2 eV. Each energy had a search for lower electronic states. rev-vdW-DF2's also tested for a magnet, and the other methods have spin only where it found one. Wavenumbers are with the slab held still, so by the reduced mass the stretch of a bond to one of its atoms is too low, by up to about half where that atom is much the lighter. Reactants and products are each at their lowest found, and apart, from runs that aren't among those timed here. For a metal complex that any cycle doses, a whole silane, H2, O2, O3 and N2O, that is only among the forms in which it lands from the gas. Free molecules and solids were relaxed in rev-vdW-DF2 too, in cells and meshes of their own, and each method has one cutoff for them and the slab. Atoms count as bonded within 1.22 times the sum of their covalent radii plus 0.1 Å, and hollows of different stacking aren't told apart.", "search": "The learned potential PET-MAD began 18 scans and 40 guesses with the bonds half made, and refined the lowest, which it also tried at 24 other places. Another learned potential climbed from 32 copies of the lowest tops. DFT tried 3 of the lowest paths, and a lower one may exist. Moves between sites and conformers are taken to be faster than the step. One calculator jumped between all these structures, which is the likely cause of any warning on its trajectory's energy.", "known_errors": ["Against 15 barriers of small molecules on Ru, Rh, Ir and NiAl, derived from measurements (three are those of functionals that match molecular beams, one of them RPBE), the mean absolute error was 0.41 eV (46% of the mean size) in rev-vdW-DF2, 0.50 (55%) in r²SCAN+rVV10, 0.35 (39%) in optB88-vdW and 0.16 (18%) in RPBE. On average rev-vdW-DF2 put the 7 from the gas 0.56 eV (77%) too low, the 5 splittings on the surface 0.29 eV (31%) too low and the 3 recombinations 0.28 eV (22%) too high. In rev-vdW-DF2, 29 differences between them of over 0.2 eV (0.87 on average) were 58% off, and 86% had the right sign. So rev-vdW-DF2 missed our pass mark (0.2 eV and 25%, with differences under 50% off and 85% right in sign). RPBE met it. Trends between faces are barely tested. No measured case had a halogen, a precursor or a large ligand, or was on Mo or a silicide.", "A random 162 steps were searched again on PET-MAD alone, about three times as hard and from another seed. In rev-vdW-DF2 its top was over 0.1 eV lower (about 14% of a typical barrier) in 24, and that much higher in 11. Only 10 of the lower ones were converged saddles that lead to the products, and those were at most 0.5 eV lower.", "As a test of the program alone, VASP made r²SCAN+rVV10 single points on the same structures for 1099 steps of smaller fragments without spin. Its barriers differed from our DFT code's by a mean 0.004 eV (0.6% of their mean size), and by at most 0.03."], "outcome": "The top is a saddle that was converged on DFT's forces, with a negative curvature along its mode. DFT relaxations from its two sides gave the structures before and after it. Those could stop at 0.05 eV/Å, so either may be a shelf and no true minimum.", "top_above_the_reactants_eV": {"rev-vdW-DF2": 0.49, "r²SCAN+rVV10": 0.53, "optB88-vdW": 0.51, "RPBE": 0.46, "range": "0.07 eV, 14% of their mean size (0.04 eV without RPBE)"}, "top_above_the_free_molecule_eV": {"rev-vdW-DF2": -2.51, "r²SCAN+rVV10": -2.81, "optB88-vdW": -2.36, "RPBE": -1.29, "range": "1.52 eV, 68% of their mean size (0.45 eV without RPBE)", "signs": "agree"}, "reaction_energy_eV": {"rev-vdW-DF2": -0.19, "r²SCAN+rVV10": -0.21, "optB88-vdW": -0.17, "RPBE": -0.17, "range": "0.04 eV, 22% of their mean size (0.04 eV without RPBE)", "signs": "agree"}, "rates": {"about": "By transition-state theory, at kT/h over the highest in free energy of the top and the two sides, with no tunnelling, diffusion or count of equivalent paths. Where two fragments meet, a constant is per site, and is to be multiplied by both coverages. The adsorbate's atoms vibrate harmonically on a rigid slab, with imaginary modes and those under 50 cm⁻¹ raised to that, which understates the entropy of what is loosely bound.", "°C": [200, 300, 400], "forward": {"rev-vdW-DF2_zero_point_change_to_the_top_eV": -0.08, "rev-vdW-DF2_prefactor_over_the_top_at_300_°C_per_s": "2.6e+13", "log10_rate_constant_per_s": {"rev-vdW-DF2": [9.0, 9.8, 10.4], "r²SCAN+rVV10": [8.5, 9.5, 10.1], "optB88-vdW": [8.8, 9.7, 10.3], "RPBE": [9.3, 10.1, 10.6], "range": [0.8, 0.6, 0.5], "range_without_RPBE": [0.5, 0.3, 0.3]}}, "backward": {"rev-vdW-DF2_zero_point_change_to_the_top_eV": 0.03, "rev-vdW-DF2_prefactor_over_the_top_at_300_°C_per_s": "4.7e+12", "log10_rate_constant_per_s": {"rev-vdW-DF2": [5.0, 6.4, 7.3], "r²SCAN+rVV10": [4.4, 5.8, 6.9], "optB88-vdW": [5.1, 6.4, 7.3], "RPBE": [5.6, 6.8, 7.7], "range": [1.2, 1.0, 0.8], "range_without_RPBE": [0.7, 0.6, 0.4]}}, "from_the_gas": {"about": "Of an ideal gas that is trapped at every collision, and then either leaves or takes this step, on 15 sites a nm².", "collisions_per_site_and_s_at_10_Pa": [9300.0, 8500.0, 7800.0], "log10_chance_per_collision": {"rev-vdW-DF2": [0.0, 0.0, 0.0], "r²SCAN+rVV10": [0.0, 0.0, 0.0], "optB88-vdW": [0.0, 0.0, 0.0], "RPBE": [0.0, 0.0, 0.0], "range": [0.0, 0.0, 0.0], "range_without_RPBE": [0.0, 0.0, 0.0]}}}, "in_rev-vdW-DF2": {"apart": {"SiH3N(CH3)2*": "N to 1 Mo; Si to 3 Mo; H to 1 Mo (×2)", "N(CH3)2*": "N to 2 Mo", "SiH3*": "Si to 3 Mo; H to 1 Mo (×2)"}, "along_the_path": {"before": {"eV_against_the_top_on_the_structures_mesh": -0.46, "parting_N5–Si10_Å": 1.86, "bonded": "N to 1 Mo; Si to 3 Mo; H to 1 Mo (×2)"}, "top": {"eV_against_the_top_on_the_structures_mesh": 0.0, "parting_N5–Si10_Å": 2.6, "bonded": "N to 1 Mo; Si to 4 Mo; H to 1 Mo (×2)"}, "after": {"eV_against_the_top_on_the_structures_mesh": -0.65, "parting_N5–Si10_Å": 4.05, "bonded": "N to 2 Mo; Si to 3 Mo; H to 1 Mo (×2)"}}, "at_the_top": {"bonds_to_the_slab_Å": {"N5–Mo(s)": [2.06], "Si10–Mo(s)": [2.47, 2.47, 2.86, 2.9], "H11–Mo(s)": [1.82], "H13–Mo(s)": [1.82]}, "own_bonds_Å": {"C1–N5": 1.46, "N5–C6": 1.46, "Si10–H11": 1.75, "Si10–H12": 1.49, "Si10–H13": 1.75}, "bader_charge_e": -0.85, "bader_charges_e": {"C1": 0.31, "N5": -1.07, "C6": 0.31, "Si10": 1.18}, "work_function_eV": {"clean": 4.84, "with_it": 4.24}, "d_band_centre_of_the_bonded_atoms_when_clean_eV": -0.21, "largest_move_of_a_slab_atom_Å": 0.25, "wavenumbers_cm-1": "139i 66 90 125 162 183 219 262 278 301 353 408 432 506 577 657 909 935 988 1002 1044 1089 1108 1186 1368 1388 1395 1413 1415 1432 1563 1571 2131 2864 2867 2913 2916 2973 2973", "structure_Å": "C1 0.00 0.00 3.09; H2 0.84 -0.71 3.26; H3 -0.37 0.34 4.08; H4 -0.81 -0.55 2.58; N5 0.45 1.14 2.29; C6 1.37 1.94 3.09; H7 2.32 1.39 3.26; H8 1.61 2.89 2.58; H9 0.93 2.18 4.08; Si10 -1.65 2.62 1.90; H11 -0.41 3.84 1.83; H12 -1.72 2.67 3.39; H13 -2.39 1.04 1.83; Mo(s) 0.30 1.24 0.24; Mo(s) -3.42 3.87 0.04; Mo(s) -2.51 1.25 0.03; Mo(s) -0.65 3.88 0.03"}}, "doubts": ["Some of these results are doubtful; see the notes after them."], "notes_on_the_results": {"doubts": ["On PET-MAD the molecule broke as it landed in 82 of 112 tries, so it probably also has a faster way to split than this one."]}, "run_times": ["a search for a fragment's poses with the learned potential PET-MAD (77 atoms): 808 s on 16 vCPUs (AMD EPYC).", "a search for a step's saddles with the learned potential PET-MAD (77 atoms): 1,114 s on 16 vCPUs (AMD EPYC).", "rev-vdW-DF2 search for a saddle and its ends in our DFT code, with the learned potential PET-MAD choosing the steps, 2 runs (77 atoms): 461 to 731 s each on 16 vCPUs (AMD EPYC).", "rev-vdW-DF2 relaxation of a slab in our DFT code (64 atoms): 29 s on 16 vCPUs (AMD EPYC).", "rev-vdW-DF2 single point on a slab in our DFT code, with a search for lower electronic states, 3 runs (64 to 77 atoms): 20 to 446 s each on 16 vCPUs (AMD EPYC).", "r²SCAN+rVV10 single point on a slab in our DFT code, with a search for lower electronic states, 2 runs (64 to 77 atoms): 166 to 170 s each on 16 vCPUs (AMD EPYC).", "optB88-vdW single point on a slab in our DFT code, with a search for lower electronic states, 2 runs (64 to 77 atoms): 41 to 67 s each on 16 vCPUs (AMD EPYC).", "RPBE single point on a slab in our DFT code, with a search for lower electronic states, 2 runs (64 to 77 atoms): 45 to 59 s each on 16 vCPUs (AMD EPYC).", "searches for saddles and their ends with a learned potential, and not DFT (77 atoms): 19 s on one shared H100.", "rev-vdW-DF2 force constants of an adsorbate by finite differences in our DFT code, 3 runs (77 atoms): 424 to 620 s each on 16 vCPUs (AMD EPYC)."]}